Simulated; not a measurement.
{"formula": "RhPd2Pt8", "space_group": "C2/m", "property": "Bader charges", "method": {"name": "r²SCAN, with Bader's analysis of the density", "program": "our DFT code", "known_error": "In our tests on over 100 crystals, our DFT code's and VASP's mean charges of an element differed by 0.01 e in the median, and by about 0.3 e at most, in perchlorates, where our DFT code's match a calculation with all the electrons."}, "notes": ["A Bader charge is not an oxidation state: in a salt it's usually smaller, and in an alloy it also counts how the atoms share the space.", "Our own script averages the atoms' charges, and gives any maximum of the density on a bond between two like atoms of a non-metal or metalloid to those atoms.", "Electrons between the atoms, as in an electride, count as an atom's unless the density has a maximum there.", "The values leave out spin–orbit coupling.", "The remaining notes are on the crystal's structure and ground state.", "The magnetic orders were compared without spin–orbit coupling, which is strong on Rh, and can change which is lowest.", "r²SCAN can give a metal moments that are too large, or that the real one lacks, and can choose the wrong order."], "values": {"mean_charges_e": {"Rh": 0.33, "Pd": 0.14, "Pt": -0.08}, "mean_basin_volumes_Å3": {"Rh": 13.3, "Pd": 13.8, "Pt": 15.7}}, "structure": {"cell": {"a": 14.179, "b": 3.914, "c": 6.209, "beta": 105.14}, "sites": [["Rh", "2a", 0, 0, 0], ["Pd", "4i", 0.2738, 0, 0.3657], ["Pt", "4i", 0.0901, 0, 0.448], ["Pt", "4i", 0.1812, 0, 0.9101], ["Pt", "4i", 0.365, 0, 0.8218], ["Pt", "4i", 0.4544, 0, 0.2723]], "relaxed_in": "r²SCAN", "starting_structure": "a calculated one from the Alexandria database"}, "ground_state": {"method": "r²SCAN", "program": "our DFT code", "energy_above_hull_meV_per_atom": 7, "magnetic_order": "ferromagnetic"}, "run_times": {"this_property": ["Our DFT code, r²SCAN single point with Bader charges (11 atoms, 600 k-points, spin-polarised): 1.7 min on 16 vCPUs (AMD EPYC)."]}}